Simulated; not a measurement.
{"formula": "C18H34N4O6", "space_group": "P-1", "property": "spin–orbit splittings at the band edges", "method": {"name": "r²SCAN with spin–orbit coupling", "program": "dft", "known_error": "In our tests on 11 semiconductors with no atom heavier than tellurium, r²SCAN's split-off energies were typically 5% under the measured ones (in Carrier and Wei, arXiv:cond-mat/0403409), while its gaps are usually too narrow, and its spin splittings have had only one test against measurement (Sakano et al., arXiv:1205.3005)."}, "notes": ["The bands, and so the gap, were made self-consistent with spin–orbit coupling, with no atom moved.", "The crystal has an inversion, which with time reversal keeps every level twofold, so no band's spins are split.", "Coordinates of k are in the reciprocal axes of the conventional cell.", "The remaining notes are on the crystal's structure and ground state.", "In a crystal of molecules, the gap in r²SCAN+rVV10 was typically 35 to 45% narrower than by G₀W₀ in our tests."], "structure": {"cell": {"a": 4.982, "b": 9.456, "c": 10.644, "alpha": 80.73, "beta": 84.76, "gamma": 85.54}, "sites": [["C", "2i", 0.0097, 0.2745, 0.1496], ["C", "2i", 0.0931, 0.7539, 0.7104], ["C", "2i", 0.0922, 0.4762, 0.3236], ["C", "2i", 0.1543, 0.613, 0.6578], ["C", "2i", 0.1974, 0.5023, 0.1829], ["C", "2i", 0.2585, 0.3615, 0.1298], ["C", "2i", 0.392, 0.1305, 0.8038], ["C", "2i", 0.4539, 0.0534, 0.5454], ["C", "2i", 0.4103, 0.8061, 0.3063], ["H", "2i", 0.0615, 0.1804, 0.3437], ["H", "2i", 0.0961, 0.9251, 0.8823], ["H", "2i", 0.0388, 0.5786, 0.3575], ["H", "2i", 0.0428, 0.5685, 0.1295], ["H", "2i", 0.1223, 0.1579, -0.0005], ["H", "2i", 0.1494, 0.6672, 0.9065], ["H", "2i", 0.2252, 0.6352, 0.5567], ["H", "2i", 0.1511, 0.9314, 0.4243], ["H", "2i", 0.2406, 0.0808, 0.1385], ["H", "2i", 0.2717, 0.8164, 0.6995], ["H", "2i", 0.2503, 0.4197, 0.3817], ["H", "2i", 0.3181, 0.5504, 0.7075], ["H", "2i", 0.2221, 0.7882, 0.2675], ["H", "2i", 0.3274, 0.3811, 0.0282], ["H", "2i", 0.3779, 0.5639, 0.1691], ["H", "2i", 0.42, 0.2968, 0.1798], ["H", "2i", 0.4997, 0.2973, 0.6502], ["O", "2i", 0.2135, 0.0927, 0.5652], ["O", "2i", 0.2226, 0.2171, 0.8497], ["O", "2i", 0.4171, 0.9969, 0.842], ["N", "2i", 0.0721, 0.1362, 0.0992], ["N", "2i", 0.3471, 0.9012, 0.3996]], "relaxed_in": "r²SCAN+rVV10", "starting_structure": "a measured one from the Crystallography Open Database"}, "values": {"r²SCAN_gap_without_the_coupling_eV": 3.73, "r²SCAN_gap_with_the_coupling_eV": 3.73, "valence_top_at": "zone-boundary point k = (0.5, 0, 0)", "conduction_bottom_at": "zone-boundary point k = (0, 0.5, 0)", "valence_spin_splitting_meV": 0, "valence_spin_splitting_coefficient_α_eV_Å": 0, "conduction_spin_splitting_meV": 0, "conduction_spin_splitting_coefficient_α_eV_Å": 0}, "ground_state": {"method": "r²SCAN+rVV10", "program": "dft", "energy_above_hull_meV_per_atom": 85, "magnetic_order": "none"}, "notes_on_the_results": {"notes": ["Without the coupling, neither edge is a threefold level that lies clear of the other bands, so no split-off energy is given.", "The remaining notes are on the crystal's structure and ground state.", "Its volume ends 7% smaller than in the measured structure from which it began. The calculation leaves out thermal and zero-point expansion."]}, "run_times": {"this_property": ["r²SCAN single point, 2 runs (62 atoms): 11 s (20 k-points) and 16 s (84 k-points) on 16 vCPUs.", "r²SCAN single point with band energies, 2 runs (62 atoms, 20 k-points): 16 s (bands at 87 k-points) and 16 s (bands at 68 k-points) on 16 vCPUs (AMD EPYC).", "r²SCAN+SOC single point with band energies (62 atoms, 20 k-points, with a search for the band edges over many further k-points): 21 s on 16 vCPUs (AMD EPYC).", "Together these used 21 vCPU-minutes."]}}